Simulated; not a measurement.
{"formula": "Y6Pd2Zn", "space_group": "Immm", "property": "magnetic ground state among collinear orders", "method": {"name": "r²SCAN", "program": "dft", "known_error": "On metals with no moment on V to Ni or in an f shell in our tests, it told rightly whether a magnet has a net moment or is an antiferromagnet in 4 of 7, gave moments to 7 of 18 that have no magnetic order, and made weak magnets' moments several times too large. Its competing phases and elements may have used any of our builds. Put on one zero, their energies agreed within 0.13 meV per atom in nine of ten, but about one magnetic run in fifty ended in another state."}, "values": {"magnetic_order": "none", "kind_of_order_is_decided_in_this_method": true, "net_moment_μB_per_formula_unit": 0.0}, "structure": {"cell": {"a": 9.446, "b": 9.756, "c": 10.209}, "sites": [["Y", "8l", 0, 0.3101, 0.2391], ["Y", "8m", 0.2005, 0, 0.1699], ["Y", "8n", 0.2825, 0.3225, 0], ["Pd", "4g", 0, 0.1582, 0], ["Pd", "4i", 0, 0, 0.367], ["Zn", "2b", 0, 0.5, 0.5], ["Zn", "2d", 0.5, 0, 0.5]], "relaxed_in": "r²SCAN", "starting_structure": "a calculated one from the Alexandria database"}, "ground_state": {"method": "r²SCAN", "program": "dft", "energy_above_hull_meV_per_atom": 17}, "notes_on_the_results": {"notes": ["No lower state came from starting with parallel or opposed spins."]}}